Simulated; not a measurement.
{"formula": "Sr4Fe3MoO12", "space_group": "Im-3m", "property": "Bader charges", "method": {"name": "r²SCAN+U (U = 2.5 eV on Fe and 2.7 eV on Mo), with Bader's analysis of the density", "program": "our DFT code", "known_error": "In our tests on over 100 crystals, our DFT code's and VASP's mean charges of an element differed by 0.01 e in the median, and by about 0.3 e at most, in perchlorates, where our DFT code's match a calculation with all the electrons."}, "notes": ["Sites are numbered by element in the order of the structure's list, and are given only where an element's atoms differ by 0.05 e or more.", "A range is over the atoms of one site, which the magnetic order or its distortion makes unlike.", "A Bader charge is not an oxidation state: in a salt it's usually smaller, and in an alloy it also counts how the atoms share the space.", "Our own script averages the atoms' charges, and gives any maximum of the density on a bond between two like atoms of a non-metal or metalloid to those atoms.", "The remaining notes are on the crystal's structure and ground state.", "In our tests on oxides, the gap in r²SCAN with a U missed measured ones by 0.5 eV on average, and was about as often too wide as too narrow.", "r²SCAN+U can choose the wrong magnetic order, or give one to a crystal that really has none."], "caution": "The crystal's structure or ground state is in some doubt; see the notes after the results.", "structure": {"cell": {"a": 7.845}, "sites": [["Sr", "8c", 0.25, 0.25, 0.25], ["Fe", "6b", 0, 0.5, 0.5], ["Mo", "2a", 0, 0, 0], ["O", "12d", 0.25, 0, 0.5], ["O", "12e", 0.2415, 0, 0]], "relaxed_in": "r²SCAN+U (U = 2.5 eV on Fe and 2.7 eV on Mo)", "starting_structure": "a calculated one from the Alexandria database"}, "values": {"mean_charges_e": {"Sr": 1.64, "Fe": 1.94, "Mo": 2.9, "O": -1.28}, "charges_of_unlike_sites_e": {"O1": {"from": -1.33, "to": -1.27}, "O2": -1.26}, "mean_basin_volumes_Å3": {"Sr": 15.7, "Fe": 7.1, "Mo": 8.0, "O": 12.5}}, "ground_state": {"method": "r²SCAN+U", "program": "our DFT code", "energy_above_hull_meV_per_atom": 14, "magnetic_order": "antiferromagnetic"}, "notes_on_the_results": {"notes": ["The remaining notes are on the crystal's structure and ground state.", "Another structure of this formula, one from the Materials Project in space group P4/mmm, lies 6 meV per atom below the crystal.", "In its magnetic order, a distortion strains the crystal by up to 1.0% and shifts atoms by up to 0.05 Å, which is averaged out in the structure that is given."]}, "run_times": {"this_property": ["Our DFT code, r²SCAN+U single point with Bader charges (40 atoms, 5×5×5 k-mesh, spin-polarised): 39 s on 16 vCPUs (AMD EPYC)."]}}